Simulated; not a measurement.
{"formula": "Li2CdCoF6", "space_group": "R3", "property": "effective masses", "method": {"name": "r²SCAN+U without spin–orbit coupling or phonons, as the bare bands' conductivity masses, averaged over each edge's carriers at 300 K", "program": "The DFT code and BoltzTraP2 26.3.1"}, "notes": ["A carrier's mass is the harmonic mean over directions.", "The distance to the next band is the least at one k-point, among the states within 0.1 eV of the edge.", "A density-of-states mass is that of one band with both spins which would hold as many carriers.", "The moments are held in their order, which a real crystal may have lost at 300 K. Another order, even of nearly the same energy, can halve or double a heavy mass.", "These masses can depend strongly on the U, and with the same U two codes differed by a quarter in one of our tests. Real carriers in such a crystal may hop as small polarons, which are left out.", "Coordinates of k are in the reciprocal axes of the conventional cell.", "The remaining notes are on the crystal's structure and ground state.", "In our tests on five chlorides and bromides, the gap in r²SCAN with a U was up to 1.5 eV too narrow. We have tested no fluoride, whose gap may be several eV too narrow.", "r²SCAN+U can choose the wrong magnetic order, or give one to a crystal that really has none."], "caution": "Some of these results are doubtful; see the notes after them.", "values": {"electron_mass_mₑ": 0.58, "electron_masses_by_direction_mₑ": {"in the ab plane": 0.58, "along c": 0.57}, "electron_density_of_states_mass_mₑ": 0.36, "effective_density_of_conduction_states_at_300_K_per_cm3": 5.5e+18, "conduction_bottom_at": "Γ", "distance_to_the_next_conduction_band_of_its_spin_eV": 4.52, "distance_to_the_conduction_bottom_of_the_other_spin_eV": 0.13, "hole_mass_mₑ": 49, "hole_masses_by_direction_mₑ": {"in the ab plane": 49, "along c": 50}, "hole_density_of_states_mass_mₑ": 28, "effective_density_of_valence_states_at_300_K_per_cm3": 3.7e+21, "valence_top_at": "near k = (0, 0, 0.65)", "distance_to_the_next_valence_band_of_its_spin_eV": 0.0, "distance_to_the_valence_top_of_the_other_spin_eV": 0.85}, "structure": {"cell": {"a": 5.236, "c": 13.997}, "sites": [["Li", "3a", 0, 0, 0], ["Li", "3a", 0, 0, 0.4931], ["Cd", "3a", 0, 0, 0.2121], ["Co", "3a", 0, 0, 0.7044], ["F", "9b", 0.0124, 0.3248, 0.0996], ["F", "9b", 0.0195, 0.6263, 0.2719]], "relaxed_in": "r²SCAN+U (U = 2.3 eV on Co)", "starting_structure": "a calculated one from the Alexandria database"}, "ground_state": {"method": "r²SCAN+U", "program": "dft", "energy_above_hull_meV_per_atom": 39, "magnetic_order": "ferromagnetic", "kind_of_order_is_decided_in_this_method": false}, "notes_on_the_results": {"notes": ["The remaining notes are on the crystal's structure and ground state.", "The magnetic order is undecided, since the lowest states are too close to rank with confidence.", "The gap depends on the order: in r²SCAN+U and on the same k-points, another state, with opposed spins and no net moment, has a gap that is 0.09 eV wider."], "on_the_method": {"known_error": "We have no test on magnets or on bands as narrow as its holes', whose masses depend strongly on the functional and the U, and whose real carriers often hop as small polarons."}}, "run_times": {"this_property": ["r²SCAN+U single point with band energies, 5 runs (10 atoms, 392 k-points, spin-polarised): from 20 s (bands at 101 k-points) to 44 s (bands at 320 k-points) on 16 vCPUs (Intel Xeon), summing to 2.5 min.", "BoltzTraP2, band interpolation and Boltzmann transport (10 atoms, 4 bands, 237 irreducible k-points): 8 s on 4 vCPUs (AMD EPYC).", "Together these used 40 vCPU-minutes."]}}